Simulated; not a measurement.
{"material": "amorphous Sc₀.₈Mg₀.₂O₁.₄ on 4H-SiC", "family": "amorphous insulators on GaN and silicon carbide", "design": {"channel": "4H-SiC", "host": "Sc", "guest": "Mg", "share": 0.2, "nitrogen": 0}, "what": "one cell of amorphous Sc₀.₈Mg₀.₂O₁.₄", "formula": "Mg9Sc36O63", "method": "Quenched from the melt with the learned potential PET-MAD, which also gave the vibrations, and relaxed with its cell in r²SCAN (our DFT code). The gap with vibrations is from one snapshot, so its difference from the gap at rest is noisy. A gap is at Γ. It passes over one filled level for every 20 anions, and up to as many empty ones that are spread over fewer than ten atoms. Our DFT code is version 0.2.0, and VASP is version 6.6.1, in our patched build r10. PET-MAD gives forces in two ways, as the gradient of its energy and by a quicker direct prediction, which needn't agree with it. This cell was quenched with the gradient, and the glasses in the method's own check against measurements with the direct forces. The optical permittivity is from r²SCAN in VASP.", "check_against_measurements": {"summary": "Barriers for holes were compared with 18 photoemission values from three groups, mostly of simple oxides on GaN. A change of insulator within one group's values was 0.63 eV off, against 1.03 eV for predicting no change, but among the metal oxides alone it was hardly better than predicting no change. Barriers for electrons failed the same check (1.6 eV off, no better than no change), and oxynitrides, the interface's own dipole and the other properties are unchecked.", "properties": {"barrier for holes": {"bar": "missed, with an error in a change of 0.63 eV, where 0.5 was allowed and predicting no change gives 1.03", "least_change_taken_as_resolved": "0.65 eV"}}, "failed": {"barrier for electrons": "an error in a change of 1.63 eV, against a bar of 0.50 and 1.60 for predicting no change"}}, "known_limit": "Against 12 measured cases on GaN and SiC, ten of this method's conduction edges were within about 0.8 eV, as often high as low. MgO's was about 3 eV too low, and that of an oxide of Al and Ti 1.5 eV too high. So a change in the barrier for electrons between insulators was no better than predicting none.", "caveats": ["By our own rule, a cell is partly crystallised if its cations' strongest Bragg peak is over half a perfect crystal's. Glassy ones have 0.15 to 0.4 of it, and some lie between.", "The hybrid's gaps of these glasses can miss those of real films by about 2 eV either way. Silica's is 9.9 eV against a measured 8.9 (Afanas'ev and Stesmans, 2000), and MgO's barriers on GaN are 2.3 eV for holes and 0.1 for electrons, against a measured 1.2 and 2.8 (Supardan and colleagues, 2019)."], "quench_ps": 14.1, "partly_crystallised": false, "density_g_cm3": 3.541, "optical_permittivity_zz": 3.936, "gap_ev": {"r2scan": 4.273, "hse06": 5.413, "dielectric_dependent_pbe0": 6.203, "dielectric_dependent_pbe0_with_vibrations": 5.901}, "cations": {"Mg": {"anions_around": 4.667, "median_bond_angstrom": 2.032}, "Sc": {"anions_around": 5.833, "median_bond_angstrom": 2.109}}, "largest_force_left_ev_angstrom": 0.043, "structure_from_learned_potential": {"lattice_angstrom": [[11.02, 0.0, 0.0], [0.0, 11.02, 0.0], [0.0, 0.0, 11.02]], "sites_fractional": [["Sc", 0.4629, 0.9395, 0.5451], ["Mg", 0.3679, 0.1958, 0.4823], ["Sc", 0.6518, 0.1496, 0.3677], ["O", 0.9989, 0.8802, 0.9153], ["Sc", 0.0311, 0.1143, 0.6529], ["O", 0.6105, 0.9877, 0.6446], ["Mg", 0.6315, 0.4203, 0.4213], ["Sc", 0.4499, 0.3003, 0.9505], ["O", 0.7034, 0.1924, 0.7486], ["O", 0.2383, 0.8388, 0.0193], ["O", 0.5677, 0.7937, 0.4862], ["Sc", 0.5409, 0.0975, 0.7888], ["O", 0.9138, 0.1786, 0.5314], ["O", 0.6804, 0.4878, 0.6157], ["O", 0.747, 0.002, 0.4371], ["O", 0.9194, 0.6718, 0.8774], ["Sc", 0.2641, 0.7067, 0.6856], ["O", 0.6812, 0.2632, 0.5144], ["Mg", 0.53, 0.8127, 0.8269], ["Sc", 0.8693, 0.3624, 0.5063], ["Mg", 0.3548, 0.545, 0.4766], ["Sc", 0.9241, 0.3401, 0.2287], ["O", 0.3618, 0.3676, 0.5422], ["O", 0.1011, 0.7873, 0.64], ["Sc", 0.7622, 0.097, 0.6048], ["O", 0.1563, 0.0418, 0.7809], ["O", 0.3694, 0.0856, 0.6311], ["Sc", 0.357, 0.4379, 0.7208], ["Sc", 0.0532, 0.1403, 0.3867], ["O", 0.4882, 0.8373, 0.2285], ["O", 0.4155, 0.4791, 0.8992], ["O", 0.8664, 0.7104, 0.6205], ["O", 0.4773, 0.7305, 0.9729], ["O", 0.3531, 0.864, 0.7659], ["O", 0.8522, 0.4134, 0.8281], ["Sc", 0.4194, 0.4355, 0.2241], ["O", 0.7784, 0.9049, 0.1344], ["Sc", 0.1341, 0.8438, 0.4317], ["O", 0.0129, 0.3418, 0.3994], ["Sc", 0.0068, 0.0622, 0.9247], ["Sc", 0.8727, 0.6189, 0.2913], ["O", 0.7901, 0.6361, 0.124], ["O", 0.6532, 0.7384, 0.7108], ["O", 0.3071, 0.3346, 0.0908], ["O", 0.0188, 0.7543, 0.126], ["Sc", 0.8718, 0.5106, 0.9951], ["Sc", 0.2313, 0.4692, 0.9652], ["O", 0.2659, 0.495, 0.3288], ["O", 0.0212, 0.9562, 0.3108], ["O", 0.526, 0.565, 0.417], ["O", 0.9557, 0.468, 0.6265], ["Sc", 0.5529, 0.5693, 0.9968], ["Sc", 0.176, 0.3766, 0.4805], ["O", 0.7673, 0.7576, 0.3655], ["O", 0.2798, 0.0325, 0.211], ["O", 0.1364, 0.2614, 0.6248], ["O", 0.5895, 0.9627, 0.9003], ["O", 0.5403, 0.3188, 0.3044], ["O", 0.0312, 0.6797, 0.3931], ["O", 0.8408, 0.0961, 0.9848], ["Sc", 0.2782, 0.9772, 0.9073], ["Sc", 0.4478, 0.0059, 0.2473], ["O", 0.8138, 0.3515, 0.0681], ["O", 0.4846, 0.6037, 0.1822], ["Sc", 0.9538, 0.8176, 0.7433], ["Sc", 0.1121, 0.7077, 0.9639], ["Sc", 0.3706, 0.739, 0.1166], ["O", 0.2205, 0.7875, 0.2716], ["O", 0.5921, 0.0993, 0.1869], ["O", 0.4748, 0.2947, 0.7578], ["O", 0.5398, 0.4011, 0.0807], ["O", 0.4793, 0.0682, 0.4129], ["O", 0.7983, 0.4702, 0.3683], ["Mg", 0.2749, 0.1923, 0.7465], ["Sc", 0.7386, 0.8381, 0.5553], ["Sc", 0.5872, 0.7121, 0.3132], ["Sc", 0.8627, 0.7813, 0.0386], ["O", 0.3792, 0.1266, 0.8959], ["O", 0.4136, 0.6016, 0.6509], ["O", 0.9693, 0.2058, 0.8097], ["Sc", 0.1348, 0.913, 0.1628], ["O", 0.6185, 0.2077, 0.9696], ["O", 0.051, 0.4653, 0.9473], ["O", 0.2082, 0.6233, 0.8345], ["O", 0.878, 0.9671, 0.6707], ["O", 0.1186, 0.0178, 0.5197], ["Sc", 0.6566, 0.2818, 0.1444], ["Mg", 0.2362, 0.956, 0.6433], ["Mg", 0.8393, 0.918, 0.302], ["Sc", 0.1409, 0.6122, 0.2497], ["O", 0.7818, 0.2318, 0.2779], ["O", 0.1479, 0.068, 0.0309], ["O", 0.6999, 0.5646, 0.9019], ["O", 0.2283, 0.3499, 0.8207], ["O", 0.2312, 0.6084, 0.0866], ["O", 0.3036, 0.8389, 0.522], ["Sc", 0.5729, 0.6343, 0.5888], ["Mg", 0.0255, 0.6227, 0.5638], ["O", 0.0383, 0.2018, 0.208], ["O", 0.2253, 0.221, 0.3703], ["Mg", 0.6248, 0.3312, 0.6725], ["Sc", 0.6824, 0.0262, 0.0382], ["Sc", 0.7973, 0.2513, 0.8977], ["Sc", 0.2095, 0.1944, 0.1668], ["Sc", 0.0339, 0.3792, 0.7774], ["Sc", 0.7934, 0.5771, 0.7452], ["O", 0.9929, 0.5089, 0.1969], ["O", 0.1971, 0.5503, 0.5733]]}, "structure_after_r2scan": {"lattice_angstrom": [[10.795, -0.168, -0.05], [-0.168, 11.092, -0.334], [-0.05, -0.334, 11.154]], "sites_fractional": [["Sc", 0.472, 0.9341, 0.5226], ["Mg", 0.3654, 0.1864, 0.4791], ["Sc", 0.652, 0.1516, 0.3582], ["O", 0.8909, 0.9173, 0.8857], ["Sc", 0.0309, 0.1134, 0.6523], ["O", 0.6128, 0.9882, 0.6343], ["Mg", 0.6377, 0.4151, 0.4209], ["Sc", 0.4534, 0.2992, 0.9506], ["O", 0.6946, 0.1995, 0.7421], ["O", 0.2368, 0.8274, 0.0063], ["O", 0.5829, 0.7839, 0.4967], ["Sc", 0.5349, 0.0874, 0.7826], ["O", 0.9165, 0.1848, 0.5338], ["O", 0.6909, 0.4826, 0.6247], ["O", 0.7454, 0.0109, 0.4197], ["O", 0.9599, 0.6922, 0.8395], ["Sc", 0.2678, 0.7089, 0.6688], ["O", 0.6795, 0.2623, 0.5111], ["Mg", 0.5177, 0.7979, 0.8433], ["Sc", 0.8701, 0.3652, 0.5184], ["Mg", 0.3684, 0.5307, 0.4835], ["Sc", 0.9282, 0.3407, 0.2386], ["O", 0.3665, 0.36, 0.5464], ["O", 0.1039, 0.7871, 0.6243], ["Sc", 0.7569, 0.1049, 0.596], ["O", 0.1203, 0.0048, 0.7798], ["O", 0.3756, 0.0846, 0.6284], ["Sc", 0.3603, 0.4741, 0.7573], ["Sc", 0.0478, 0.1366, 0.3864], ["O", 0.4842, 0.8307, 0.2519], ["O", 0.4172, 0.4852, 0.9296], ["O", 0.8499, 0.7174, 0.6156], ["O", 0.4962, 0.7302, 0.9986], ["O", 0.345, 0.8637, 0.7683], ["O", 0.8481, 0.426, 0.8446], ["Sc", 0.4267, 0.4287, 0.2316], ["O", 0.7725, 0.8958, 0.1154], ["Sc", 0.1329, 0.8454, 0.4254], ["O", 0.0156, 0.3432, 0.406], ["Sc", 0.9859, 0.0697, 0.9239], ["Sc", 0.861, 0.617, 0.3049], ["O", 0.711, 0.6128, 0.1922], ["O", 0.6474, 0.7003, 0.759], ["O", 0.3088, 0.3215, 0.0986], ["O", 0.0037, 0.7555, 0.0817], ["Sc", 0.8891, 0.5083, 0.019], ["Sc", 0.2396, 0.4504, 0.9915], ["O", 0.2694, 0.4833, 0.3304], ["O", 0.0209, 0.9563, 0.3003], ["O", 0.5349, 0.5539, 0.4163], ["O", 0.9613, 0.4745, 0.6411], ["Sc", 0.5842, 0.5821, 0.0435], ["Sc", 0.1818, 0.3739, 0.4893], ["O", 0.7829, 0.7743, 0.3631], ["O", 0.2864, 0.0189, 0.1891], ["O", 0.1401, 0.2623, 0.6312], ["O", 0.5799, 0.9612, 0.89], ["O", 0.5443, 0.3092, 0.2998], ["O", 0.0321, 0.6781, 0.3927], ["O", 0.8357, 0.1301, 0.0036], ["Sc", 0.2632, 0.976, 0.9045], ["Sc", 0.4548, 0.9977, 0.236], ["O", 0.8164, 0.3592, 0.0747], ["O", 0.4626, 0.6007, 0.1906], ["Sc", 0.957, 0.8377, 0.7279], ["Sc", 0.1212, 0.6777, 0.9457], ["Sc", 0.3657, 0.7365, 0.1223], ["O", 0.211, 0.7825, 0.2633], ["O", 0.5997, 0.0918, 0.1749], ["O", 0.4683, 0.3121, 0.7671], ["O", 0.5512, 0.4023, 0.0878], ["O", 0.4785, 0.0671, 0.4024], ["O", 0.8096, 0.4706, 0.3878], ["Mg", 0.2996, 0.22, 0.7308], ["Sc", 0.7578, 0.8524, 0.528], ["Sc", 0.5899, 0.6979, 0.3121], ["Sc", 0.8493, 0.7839, 0.9925], ["O", 0.3664, 0.1293, 0.8822], ["O", 0.4236, 0.606, 0.6467], ["O", 0.9652, 0.2118, 0.8117], ["Sc", 0.126, 0.8979, 0.1495], ["O", 0.612, 0.2059, 0.9623], ["O", 0.0606, 0.4871, 0.9463], ["O", 0.2358, 0.612, 0.8143], ["O", 0.8785, 0.9734, 0.6373], ["O", 0.1214, 0.0196, 0.5165], ["Sc", 0.661, 0.2752, 0.1404], ["Mg", 0.2385, 0.9552, 0.6423], ["Mg", 0.835, 0.9209, 0.2798], ["Sc", 0.1478, 0.6013, 0.2613], ["O", 0.785, 0.2372, 0.2769], ["O", 0.1301, 0.0488, 0.0293], ["O", 0.7571, 0.618, 0.9571], ["O", 0.2273, 0.3581, 0.8289], ["O", 0.224, 0.6038, 0.0914], ["O", 0.3077, 0.8401, 0.5147], ["Sc", 0.5963, 0.6349, 0.5991], ["Mg", 0.0228, 0.6244, 0.562], ["O", 0.038, 0.2023, 0.2093], ["O", 0.2246, 0.2083, 0.3675], ["Mg", 0.6095, 0.3308, 0.6645], ["Sc", 0.6904, 0.0206, 0.0246], ["Sc", 0.7904, 0.2607, 0.8943], ["Sc", 0.2105, 0.1798, 0.1721], ["Sc", 0.0377, 0.3849, 0.7806], ["Sc", 0.8033, 0.5883, 0.7621], ["O", 0.9824, 0.5176, 0.1943], ["O", 0.1975, 0.5529, 0.5588]]}, "run_times": ["r²SCAN and HSE06 on the channel's crystal in our DFT code (8 atoms): 8 s on 16 vCPUs (Intel Xeon).", "melt and quench of the insulator on the channel with PET-MAD, 10 runs (288 atoms): 743 to 9,118 s each on 16 vCPUs (AMD EPYC, Intel Xeon).", "r²SCAN relaxation of the stack in our DFT code, 10 runs (384 atoms): 229 to 581 s each on 16 vCPUs (AMD EPYC, Intel Xeon).", "melt, quench and vibrations of the glass with PET-MAD, on its energy's gradient, 6 runs (108 atoms): 2,770 to 3,437 s each on 4 vCPUs (AMD EPYC).", "r²SCAN relaxation of the glass in our DFT code, 6 runs (108 atoms): 99 to 221 s each on 16 vCPUs (AMD EPYC, Intel Xeon).", "levels of the glass in our DFT code, once with HSE06 and twice with dielectric-dependent PBE0, 6 runs (108 atoms): 236 to 612 s each on 16 vCPUs (AMD EPYC, Intel Xeon)."]}